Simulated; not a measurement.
{"formula": "K2PbCr2O8", "space_group": "R-3m", "property": "effective masses", "method": {"name": "r²SCAN without spin–orbit coupling or phonons, as the bare bands' conductivity masses, averaged over each edge's carriers at 300 K", "program": "The DFT code and BoltzTraP2 26.3.1"}, "notes": ["A carrier's mass is the harmonic mean over directions.", "The distance to the next band is the least at one k-point, among the states within 0.1 eV of the edge.", "Spin–orbit coupling on its heavy atoms can change the masses markedly.", "Values are capped at 50 mₑ. A heavier mass is only rough, and the interpolation's noise can make it far too light.", "Coordinates of k are in the reciprocal axes of the conventional cell.", "The remaining notes are on the crystal's structure and ground state.", "In a chromate or an alkali metal's vanadate, the gap in r²SCAN can be too wide, as four were by 15 to 23% in our tests.", "With spin–orbit coupling a gap in r²SCAN is usually too narrow, so it needn't be nearer the real one than the gap without."], "caution": "Some of these results are doubtful; see the notes after them.", "values": {"electron_mass_mₑ": 2.0, "electron_masses_by_direction_mₑ": {"in the ab plane": 1.3, "along c": "over 50"}, "electron_density_of_states_mass_mₑ": 6.0, "effective_density_of_conduction_states_at_300_K_per_cm3": 3.7e+20, "conduction_bottom_at": "Γ", "distance_to_the_next_conduction_band_eV": 0.0, "hole_mass_mₑ": 5.9, "hole_masses_by_direction_mₑ": {"in the ab plane": 5.8, "along c": 6.2}, "hole_density_of_states_mass_mₑ": 15, "effective_density_of_valence_states_at_300_K_per_cm3": 1.4e+21, "valence_top_at": "near k = (0.29, 0.29, 1.5)", "distance_to_the_next_valence_band_eV": 0.22}, "structure": {"cell": {"a": 5.693, "c": 20.885}, "sites": [["K", "6c", 0, 0, 0.1983], ["Pb", "3a", 0, 0, 0], ["Cr", "6c", 0, 0, 0.4006], ["O", "6c", 0, 0, 0.3231], ["O", "18h", 0.1584, 0.8416, 0.5739]], "relaxed_in": "r²SCAN", "starting_structure": "a calculated one from the Materials Cloud three-dimensional crystals database, as copied in the data set Massive Atomic Diversity"}, "ground_state": {"method": "r²SCAN", "program": "dft", "energy_above_hull_meV_per_atom": 0, "magnetic_order": "none"}, "notes_on_the_results": {"notes": ["Electrons, whose edge lies at Γ: 1.34 mₑ in the ab plane and 160 along c, with a harmonic mean of 2.00. Their density-of-states mass, with all bands and valleys, is 6.02 mₑ. Two bands meet at the edge.", "With spin–orbit coupling the conduction bottom is at the zone-boundary point k = (0, 0, 1.5), so the electrons' masses may differ from these."], "on_the_method": {"known_error": "We have no test on bands as narrow as its holes', whose masses depend strongly on the functional, and whose real carriers often hop as small polarons."}}, "run_times": {"this_property": ["r²SCAN single point with band energies, 2 runs (13 atoms, 4×4×4 k-mesh): 8 s (bands at 2 k-points) and 13 s (bands at 40 k-points) on 4 vCPUs (AMD EPYC).", "r²SCAN single point with band energies, 4 runs (13 atoms, 4×4×4 k-mesh): from 8 s (bands at 264 k-points) to 13 s (bands at 320 k-points) on 16 vCPUs (AMD EPYC), summing to 41 s.", "BoltzTraP2, band interpolation and Boltzmann transport (13 atoms, 6 bands, 485 irreducible k-points): 7 s on 4 vCPUs (AMD EPYC).", "Together these used 13 vCPU-minutes."]}}